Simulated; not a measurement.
{"formula": "Rb4LaNp3O12", "space_group": "Im-3m", "property": "effective masses", "method": {"name": "r²SCAN without spin–orbit coupling or phonons, as the bare bands' conductivity masses, averaged over each edge's carriers at 300 K", "program": "The DFT code and BoltzTraP2 26.3.1"}, "notes": ["The distance to the next band is the least at one k-point, among the states within 0.1 eV of the edge.", "The masses are averaged over magnetic domains.", "The moments are held in their order, which a real crystal may have lost at 300 K. Another order, even of nearly the same energy, can halve or double a heavy mass.", "Values are capped at 50 mₑ. A heavier mass is only rough, and the interpolation's noise can make it far too light.", "The calculated cell is nearly 8 copies of a smaller one. That folds the bands, so the next band can be the same one, brought from another wavevector.", "In reality an actinide's 5f bands are much changed by spin–orbit coupling and by correlation, which are left out, so the figures for any edge that is made of them are only a rough guide.", "The remaining notes are on the crystal's structure and ground state.", "A partly filled 5f shell has several states in r²SCAN, and a calculation can end in one that is up to 0.1 eV per atom above the lowest, with another gap and another ranking of the magnetic orders.", "The ground state's moments on neptunium are the spins alone, without the orbital moments that spin–orbit coupling brings. The real moments on neptunium, and their order, may be quite different, or they may vanish.", "r²SCAN puts the filled 5f levels of neptunium too high and the empty ones too low, so the real gap may be much wider than r²SCAN's, as it was by 1.5 to 2 eV in our tests of three dioxides.", "The ground state's band edges weren't searched for again with spin–orbit coupling, so its gap with that may be too wide. The ground state's two gaps alone don't show whether spin–orbit coupling has inverted the bands.", "With spin–orbit coupling a gap in r²SCAN is usually too narrow, unless the bands are inverted, so it needn't be nearer the real one than the gap without.", "r²SCAN can choose the wrong magnetic order, or give one to a crystal that really has none."], "caution": "Some of these results are doubtful; see the notes after them.", "values": {"electron_mass_mₑ": 6.1, "electron_density_of_states_mass_mₑ": 7.3, "effective_density_of_conduction_states_at_300_K_per_cm3": 5e+20, "distance_to_the_next_conduction_band_of_its_spin_eV": 0.0, "hole_mass_mₑ": "over 50", "hole_density_of_states_mass_mₑ": 14, "effective_density_of_valence_states_at_300_K_per_cm3": 1.3e+21, "distance_to_the_next_valence_band_of_its_spin_eV": 0.41}, "structure": {"cell": {"a": 8.72}, "sites": [["Rb", "8c", 0.25, 0.25, 0.25], ["La", "2a", 0, 0, 0], ["Np", "6b", 0, 0.5, 0.5], ["O", "12d", 0.25, 0, 0.5], ["O", "12e", 0.2735, 0, 0]], "relaxed_in": "r²SCAN", "starting_structure": "a calculated one from the Alexandria database"}, "ground_state": {"method": "r²SCAN", "program": "dft", "energy_above_hull_meV_per_atom": 23, "magnetic_order": "antiferromagnetic", "kind_of_order_is_decided_in_this_method": false}, "notes_on_the_results": {"notes": ["Spin–orbit coupling, which is left out, takes much of r²SCAN's gap, so the real masses may be far from these, and even several times lighter.", "Holes: 86 mₑ in all directions. Their density-of-states mass, with all bands and valleys, is 13.8 mₑ. At the edge's own wavevector, the next band of its spin lies 0.46 eV lower. Among the states within 0.1 eV of the edge, that vertical distance falls to about 0.41 eV.", "The gap of these bands, 0.62 eV, is well under HSE06's, 2.89, so their edges may be other states than the real ones, or have other shapes.", "The remaining notes are on the crystal's structure and ground state.", "The magnetic order is undecided, since the lowest states are too close to rank with confidence.", "The gap depends on the order: in r²SCAN and on the same k-points, another state, with a net moment of 2.0 μB per formula unit, has a gap that is 0.15 eV narrower.", "In its magnetic order, a distortion shifts atoms by up to 0.09 Å, which is averaged out in the structure that is given."], "on_the_method": {"known_error": "We have no test on magnets or on bands as narrow as its electrons' and holes', whose masses depend strongly on the functional, and whose real carriers often hop as small polarons."}}, "run_times": {"this_property": ["r²SCAN single point with band energies, 7 runs (40 atoms, 75 k-points, spin-polarised): from 60 s (bands at 1 k-point) to 19 min (bands at 160 k-points) on 16 vCPUs, summing to 85 min.", "BoltzTraP2, band interpolation and Boltzmann transport (40 atoms, 20 bands, 131 irreducible k-points): 5 s on 4 vCPUs (AMD EPYC).", "Together these used 23 vCPU-hours."]}}